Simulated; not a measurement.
{"formula": "LuScO3", "space_group": "P6_3/mmc", "property": "dielectric response", "method": {"name": "r²SCAN perturbation theory, at 0 K", "program": "dft", "known_error": "In our tests against measurements, in r²SCAN, electronic permittivities under 5, in transition metals' compounds, were typically 10% off (4 crystals), and static ones from 20 to 40 were 16% off (20, mostly measured at room temperature)."}, "notes": ["The indices and the reflectance, at normal incidence, hold well below the gap and above the vibrations, and the polarisability is by Clausius and Mossotti's relation. A single permittivity is a mean over directions, and the single index and the reflectance follow from the mean electronic permittivity. The principal indices are listed lowest first, and the birefringence is their spread.", "Tensors have x along a and y in the plane of a and b, and a Born tensor is that of the atom at its site's listed position, with a row for each direction of the field. An element's sites are numbered in the structure's order.", "The listed frequencies are harmonic, at Γ and transverse, with each degenerate set given once. Stability away from Γ wasn't calculated.", "The remaining notes are on the crystal's structure and ground state.", "The gap in r²SCAN is typically 20 to 30% too narrow, by our tests."], "caution": "The crystal's structure or ground state is in some doubt; see the notes after the results.", "structure": {"cell": {"a": 3.508, "c": 12.288}, "sites": [["Lu", "2a", 0, 0, 0], ["Sc", "2c", "1/3", "2/3", 0.25], ["O", "2b", 0, 0, 0.25], ["O", "4f", "1/3", "2/3", 0.0816]], "relaxed_in": "r²SCAN", "starting_structure": "a calculated one from the Alexandria database"}, "values": {"static_permittivity": 21.8, "electronic_permittivity": 4.01, "ionic_permittivity": 17.8, "refractive_index": 2.0, "principal_refractive_indices": [2.001, 2.001, 2.002], "birefringence": 0.001, "reflectance_below_the_gap": 0.111, "electronic_polarisability_Å3_per_formula_unit": 7.82, "static_permittivity_tensor": [[14.1, 0, 0], [0, 14.1, 0], [0, 0, 37.4]], "electronic_permittivity_tensor": [[4.01, 0, 0], [0, 4.01, 0], [0, 0, 4.01]], "born_charges_e": [{"site": "Lu", "mean": 3.82, "tensor": [[4.04, 0, 0], [0, 4.04, 0], [0, 0, 3.38]]}, {"site": "Sc", "mean": 3.67, "tensor": [[3.38, 0, 0], [0, 3.38, 0], [0, 0, 4.26]]}, {"site": "O1", "mean": -2.39, "tensor": [[-2.73, 0, 0], [0, -2.73, 0], [0, 0, -1.7]]}, {"site": "O2", "mean": -2.55, "tensor": [[-2.34, 0, 0], [0, -2.34, 0], [0, 0, -2.97]]}], "infrared_active_frequencies_cm-1": [107, 121, 288, 364, 449, 544], "permittivity_that_each_adds": [8.82, 0.25, 5.46, 1.82, 0.48, 1.0], "other_optical_frequencies_cm-1": [65, 115, 121, 163, 293, 411, 417, 419, 545, 622, 637, 690], "highest_polar_longitudinal_frequency_cm-1": 698}, "ground_state": {"method": "r²SCAN", "program": "dft", "energy_above_hull_meV_per_atom": 59, "magnetic_order": "none"}, "notes_on_the_results": {"notes": ["Of the 17.8 that the ions add to the mean permittivity, 8.82 comes from the vibration at 107 cm⁻¹ (kinetic energy 65% O and 27% Lu), 5.46 from that at 288 cm⁻¹ (87% O) and 1.82 from that at 364 cm⁻¹ (75% Sc and 21% O). The polar vibrations' mean frequency, weighted by what each adds and taken over inverse squares, is 142 cm⁻¹.", "The lowest optical vibration's kinetic energy is 93% Lu, and the highest one's 76% O and 24% Sc.", "The structure's symmetry forbids piezoelectricity.", "The remaining notes are on the crystal's structure and ground state.", "Another structure of this formula, one from the Materials Project in space group Pnma, lies 16 meV per atom below the crystal."]}, "run_times": {"this_property": ["r²SCAN DFPT Γ-point phonons, permittivity and Born charges with their ground state (10 atoms, 98 k-points, further k-points of its own for the field's response): 20 s on 16 vCPUs (AMD EPYC)."]}}